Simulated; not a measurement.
{"formula": "RbSn2(AsO4)3", "space_group": "R-3c", "property": "Bader charges", "method": {"name": "r²SCAN, with Bader's analysis of the density", "program": "our DFT code", "known_error": "In our tests on over 100 crystals, our DFT code's and VASP's mean charges of an element differed by 0.01 e in the median, and by about 0.3 e at most, in perchlorates, where our DFT code's match a calculation with all the electrons."}, "notes": ["A Bader charge is not an oxidation state: in a salt it's usually smaller, and in an alloy it also counts how the atoms share the space.", "Our own script averages the atoms' charges, and gives any maximum of the density on a bond between two like atoms of a non-metal or metalloid to those atoms.", "The values leave out spin–orbit coupling.", "The remaining notes are on the crystal's structure and ground state.", "The gap in r²SCAN is typically 20 to 30% too narrow, by our tests."], "caution": "The crystal's structure or ground state is in some doubt; see the notes after the results.", "structure": {"cell": {"a": 8.787, "c": 24.876}, "sites": [["Rb", "6b", 0, 0, 0], ["Sn", "12c", 0, 0, 0.1512], ["As", "18e", 0.2797, 0, 0.25], ["O", "36f", 0.0344, 0.1929, 0.9012], ["O", "36f", 0.0754, 0.2183, 0.1968]], "relaxed_in": "r²SCAN", "starting_structure": "a calculated one from the Materials Cloud three-dimensional crystals database, as copied in the data set Massive Atomic Diversity"}, "values": {"mean_charges_e": {"Rb": 0.9, "Sn": 2.75, "As": 2.92, "O": -1.26}, "mean_basin_volumes_Å3": {"Rb": 26.6, "Sn": 9.6, "As": 7.7, "O": 16.8}}, "ground_state": {"method": "r²SCAN", "program": "our DFT code", "energy_above_hull_meV_per_atom": 11, "magnetic_order": "none"}, "notes_on_the_results": {"notes": ["The basins leave out 2% of the cell, where the density is under 0.001 electrons per bohr³.", "The remaining notes are on the crystal's structure and ground state.", "The crystal lies 11 meV per atom above another structure of this formula, one built by analogy with a form of RbSn₂P₃O₁₂, in space group R-3."]}, "run_times": {"this_property": ["Our DFT code, r²SCAN single point with Bader charges (36 atoms, 108 k-points): 19 s on 16 vCPUs (AMD EPYC)."]}}